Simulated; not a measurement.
{"formula": "CsCuZrS3", "space_group": "Cmcm", "property": "the gap's shift by zero-point motion and by warming, and its slope", "method": {"name": "the gap with temperature, starting from the crystal as relaxed in r²SCAN", "program": "VASP 6.6.1; our DFT code; the learned potential PET-OMAD; the learned potential PET-MAD", "settings": {"functional": "r2SCAN"}, "run_in": "r²SCAN", "by_quantity": ["band gap: r²SCAN's gap plus its shift to 300 K, by r²SCAN's harmonic phonons, and in part a learned potential's expansion of a structure that it relaxed and DFT didn't", "slope of the gap with temperature, zero-point shift of the gap: r²SCAN's harmonic phonons, and in part a learned potential's expansion of a structure that it relaxed and DFT didn't"], "in_general": "Second-order perturbation theory (Allen, Heine and Cardona, non-adiabatic) shifts the ground state's band edges by PBEsol's or r²SCAN's harmonic phonons, corrected for long polar waves. Thermal expansion comes from a learned potential, which relaxes the crystal itself, and its effect from the ground state's method. Anharmonicity, spin–orbit coupling and excitons are omitted. PBE's zero-point shifts mostly lie within 25% of measured ones (Miglio and others, 2020), and slopes are usually too gentle. A run that names no functional takes r²SCAN where the tool allows that for the crystal, and otherwise PBEsol. In our tests on 15 crystals, r²SCAN's zero-point shifts were 40% over measured ones at the median. PBEsol's shifts are ABINIT's or Quantum ESPRESSO 7.5's, with our own pseudopotentials. r²SCAN's are VASP's, from displaced supercells. Our scripts join the sums and work out α, the expansion, supercells' force constants and, outside ABINIT, the longest waves."}, "caution": "Some of these results are doubtful; see the notes after them.", "values": {"zero-point_shift_of_the_gap_with_r²SCAN's_phonons_in_meV": -163, "shift_of_the_gap_at_300_K_from_the_static_crystal's_with_r²SCAN's_phonons_in_meV": -248, "change_of_the_gap_with_temperature_near_300_K_with_r²SCAN's_phonons_in_meV/K": -0.451, "change_of_the_gap_with_temperature_near_300_K_at_a_fixed_lattice_with_r²SCAN's_phonons_in_meV/K": -0.441, "zero-point_shift_of_the_gap_at_a_fixed_lattice_with_r²SCAN's_phonons_in_meV": -165, "shift_of_the_gap_at_300_K_at_a_fixed_lattice_with_r²SCAN's_phonons_in_meV": -245, "band_gap_at_300_K_with_r²SCAN's_phonons_in_eV": 0.62, "Fröhlich_coupling_α_of_the_more_strongly_coupled_carrier_with_r²SCAN's_phonons": 3.2}, "structure": {"cell": {"a": 3.786, "b": 15.514, "c": 9.86}, "sites": [["Cs", "4c", 0, 0.258, 0.25], ["Cu", "4c", 0, 0.5338, 0.25], ["Zr", "4a", 0, 0, 0], ["S", "4c", 0, 0.9459, 0.25], ["S", "8f", 0, 0.3901, 0.5521]], "relaxed_in": "r²SCAN", "starting_structure": "a calculated one from the Alexandria database"}, "notes_on_the_results": {"notes": ["The gap with temperature, by the non-adiabatic theory of Allen, Heine and Cardona in VASP, with r²SCAN's electrons and harmonic phonons in the ground state's own cell. Between the ground state's band edges this calculation has a gap of 0.88 eV.", "At a fixed lattice, zero-point motion moves the valence edge (at Γ) by +70 meV and the conduction edge (at Γ) by −94, and so the gap by −165. At 300 K these are +94, −152 and −245 meV.", "For comparison, the long-range field of polar phonons alone would bind a hole by 68 meV (α = 2.4, with ⟨√m⟩² = 0.85 electron masses), and an electron by 90 meV (α = 3.2, with ⟨√m⟩² = 1.5 electron masses). That is Fröhlich's αħω, with ε∞ = 6.9, ε₀ = 34.2 and a mean polar phonon of 29 meV. The Born charges and ε∞ are by perturbation theory in our DFT code, with r²SCAN.", "The phonons' mean energy is 22 meV. The atoms' root mean square displacements along one axis at 0 and 300 K are, in pm: S 5.1 and 9.3; Cu 5.1 and 11.8; Zr 4.1 and 9.4; Cs 4.7 and 13.4.", "The thermal expansion is by the quasi-harmonic approximation to first order, in the learned potential PET-OMAD, on a structure that the potential relaxed and DFT didn't. Put on the ground state's own cell, it changes the volume by +0.62% at 0 K and +2.03% at 300 K, by which temperature it has changed a by +0.36%, b by +1.28% and c by +0.38%. In r²SCAN that moves the gap by +1 and −2 meV, with a slope of −0.010 meV/K near 300 K. A second learned potential, PET-MAD, gives its own expansion, likewise of a structure that it relaxed, by which the gap in r²SCAN moves by +5 and +6 meV, with a slope of +0.013 meV/K. Such potentials' expansions are typically 10 to 20% off measurement, and they often err on which axis expands more.", "In all, the gap lies −163 meV from the static crystal's at 0 K, and −248 meV at 300 K. Near 300 K it changes by −0.451 meV/K: −0.441 by vibrations and −0.010 by expansion. With r²SCAN's static gap of 0.87 eV, that leaves 0.62 eV at 300 K.", "The phonons were calculated in one supercell, of 72 atoms and with one wave vector for its electrons, and interpolated to a mesh of 20×20×8, with a correction for longer polar waves. Halving that mesh moves the shifts at 0 and 300 K by 32 and 11 meV, and the slope by 0.13 meV/K, so they are rough. Another valley lies close to the conduction edge, and may shift differently. The sum's broadening, of 20 meV, makes the polar phonons' part of the slope a tenth or two too steep."], "on_the_method": {"caveats": ["The phonons were calculated in one supercell, of 72 atoms and with one wave vector for its electrons, and interpolated to a mesh of 20×20×8, with a correction for longer polar waves. Halving that mesh moves the shifts at 0 and 300 K by 32 and 11 meV, and the slope by 0.13 meV/K, so they are rough.", "A second learned potential, PET-MAD, gives its own expansion, likewise of a structure that it relaxed, by which the gap in r²SCAN moves by +5 and +6 meV, with a slope of +0.013 meV/K. Such potentials' expansions are typically 10 to 20% off measurement, and they often err on which axis expands more."]}}, "run_times": {"this_calculation": ["Our DFT code, r²SCAN single point, 8 runs (12 atoms): from 8 s (80 k-points) to 10 s (144 k-points) on 4 vCPUs (AMD EPYC), summing to 78 s.", "Our DFT code, r²SCAN DFPT permittivity and Born charges with their ground state (12 atoms, 80 k-points, 270-point k-mesh for the density and further k-points of its own for the field's response): 92 s on 16 vCPUs (AMD EPYC).", "The learned potential PET-OMAD, relaxation, and quasi-harmonic phonons in supercells (12-atom unit cell): 79 s on 4 vCPUs (AMD EPYC).", "Our DFT code, r²SCAN single point with band energies, 7 runs (12 atoms, 80 k-points, bands at 54 k-points): 7 to 20 s each on 16 vCPUs, summing to 1.7 min.", "Our DFT code, r²SCAN single point with band energies, 2 runs (12 atoms, 80 k-points, bands at 4 k-points): 12 to 13 s each on 4 vCPUs (Intel Xeon).", "The learned potential PET-MAD, relaxation, and quasi-harmonic phonons in supercells (12-atom unit cell): 2.2 min on 4 vCPUs (AMD EPYC)."]}}